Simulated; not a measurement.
{"material": "amorphous SiO₂/largely crystalline HfO₂ with an oxide layer of 50% Ti and 50% U", "family": "dipole layers between amorphous silica and largely crystalline hafnia", "design": {"dopant": "U", "codopant": "Ti", "share": 50}, "added_cations_1e14_per_cm2": {"Ti": 3.63, "U": 3.63}, "method": "Learned potentials made this structure. NEP89 quenched the two films, and PET-MAD relaxed them, and then, with every mass set to 25 u, melted the middle of the stack at 5000 K, held it at 3200 K for 4.5 ps, cooled it to 1400 K in 9 ps and then to 100 K, and relaxed it. r²SCAN at 500 eV (PAW, Γ point, dipole correction) then relaxed it for up to 12 steps, towards 0.12 eV/Å. Atoms tagged 0 stayed where the potentials put them, and those tagged 2 moved as one body. The undoped stacks' and crystalline oxides' values were calculated beforehand in the DFT code, with the same PAW files. A threshold shift is the vacuum step of a blank, which is the same stack with a layer of HfO₂, less this stack's.", "check_against_measurements": "This method missed its check: for six elements, differences between mean shifts were 0.32 V off, where 0.25 was allowed and predicting no change gives 0.44. That supports a large change's direction, and not its size. The other quantities are unchecked. Measured with Ti alone, in other stacks: about +0.25 V for 1 nm of its oxide (Maeng et al., Applied Physics Letters 96, 082905, 2010). No measured shift was compared for U.", "limits": "There is no silicon channel, gate metal or fixed charge, and the layer was put at the interface by hand. The potentials have no explicit long-range electrostatics. PET-MAD's energies favour large dipoles more than r²SCAN's do, so it probably exaggerates differences between layers. The slab's free faces can set its gap. The melt's height is fixed by an assumed volume for each oxide, which the added thickness mostly repeats.", "note": "This is one small glass. Its step scatters from glass to glass by 0.6 to 1.2 V, depending on the layer, so only the mean of many is a prediction. A state's shares are as the DFT code divides it among the atoms, and another division would give other shares.", "zero_of_the_shifts": "The blank only adds HfO₂ to HfO₂, which should shift nothing, yet its vacuum step lies 0.26 ± 0.05 V from that of the stack with no layer, for an unknown cause. So the zero of these shifts is unsure by about that much, and those from the blank were mostly more negative than the measured ones. This layer's mean shift is negative from the blank and positive from the stack with no layer, so the calculation doesn't show which way it moves a threshold.", "threshold_shift_of_all_cells_V": {"mean": -0.193, "standard_error": 0.068, "cells": 116, "mean_from_the_stack_with_no_layer": 0.072}, "r2SCAN": {"vacuum_step_hafnia_less_silica_eV": -1.387, "slab_gap_eV": 1.405, "highest_filled_state_shares": {"O": 0.95, "Si": 0.0, "Hf": 0.04, "U": 0.0, "Ti": 0.0}, "lowest_empty_state_shares": {"O": 0.1, "Si": 0.0, "Hf": 0.0, "U": 0.89, "Ti": 0.0}, "threshold_shift_V": -0.258, "largest_force_left_eV_per_angstrom": 0.06, "dopants": {"Ti": {"effective_coordination_number": 4.18, "oxygen_bond_angstrom": 1.848, "share_of_its_oxygens_on_Si": 0.44, "share_of_its_oxygens_on_Hf": 0.44}, "U": {"effective_coordination_number": 5.04, "oxygen_bond_angstrom": 2.051, "share_of_its_oxygens_on_Si": 0.26, "share_of_its_oxygens_on_Hf": 0.63}}, "Si_O_Si_bridges": 41, "oxygens_on_one_Si": 14, "O_O_bonds": 0}, "structure_from_the_learned_potentials": {"cell_angstrom": [10.5, 10.5, 30.0], "elements": "O O O O O O Si Si Si O O O Si O Si Si Si Si O O O O O Si O O O Si O O Si O O O Si O O O Si O O Si O O O O O Si Si O Si O O O O O Si O O Si O Si O Si Si Si O O Si O O O O Hf Hf O Hf Hf O O Hf O O O Hf O O O O O O O Hf O Hf O O O O O Hf Hf O O O Hf Hf Hf O Hf O Hf O O O Hf O Hf O O O O O Hf O O O O O Hf O O Hf O Hf O O O Hf O O Hf Hf O O O O O O O U O Ti O O O O O Ti O O Ti O O O O U Ti O U O U", "tags": "1100110000001101000110000111010110110110110000010000101110000101010101111222211212222121212221212122212221121111211212122121111222121111111122121111111111111111111111111111", "positions_angstrom": [[0.943, 6.283, 11.63], [3.135, 5.295, 10.585], [2.245, 6.961, 6.068], [9.739, 0.756, 5.281], [1.366, 1.204, 11.294], [7.777, 10.335, 9.587], [4.377, 3.445, 6.849], [8.325, 4.834, 6.63], [2.793, 5.748, 6.996], [3.972, 4.904, 6.217], [1.731, 2.239, 8.92], [9.006, 8.667, 5.609], [5.994, 7.941, 14.122], [5.28, 8.549, 12.803], [6.05, 4.673, 8.858], [8.438, 0.93, 10.616], [5.438, 9.182, 6.686], [8.047, 7.608, 6.406], [8.058, 1.578, 7.052], [0.842, 3.797, 10.75], [4.016, 7.767, 10.607], [2.16, 9.079, 7.819], [0.265, 2.458, 6.858], [9.608, 6.411, 8.641], [4.755, 3.789, 8.41], [6.759, 4.008, 10.15], [3.086, 9.838, 11.69], [1.525, 10.085, 11.352], [3.973, 8.956, 6.01], [9.134, 5.464, 12.585], [6.451, 1.424, 6.93], [7.167, 1.762, 11.118], [2.317, 4.258, 12.832], [10.213, 9.863, 7.488], [9.825, 6.461, 11.591], [9.685, 1.796, 9.999], [1.187, 9.284, 5.411], [5.537, 6.076, 9.462], [9.928, 1.234, 15.96], [9.506, 5.06, 7.742], [9.316, 6.025, 10.13], [1.814, 4.911, 11.454], [5.422, 9.258, 8.329], [1.712, 4.614, 7.468], [3.032, 2.526, 6.736], [6.487, 8.022, 6.279], [5.645, 2.652, 6.218], [3.987, 6.41, 9.771], [9.346, 2.083, 6.192], [3.34, 6.514, 8.309], [2.411, 8.58, 6.283], [6.914, 4.845, 7.477], [9.467, 4.93, 15.038], [8.411, 7.38, 8.015], [0.836, 9.499, 9.967], [8.938, 0.208, 12.004], [0.752, 2.261, 10.242], [0.404, 7.352, 8.412], [8.251, 6.157, 5.693], [1.647, 2.975, 7.49], [6.047, 0.08, 6.126], [4.464, 9.044, 11.469], [5.942, 1.275, 8.463], [6.533, 3.183, 11.556], [10.173, 9.781, 5.868], [6.149, 10.368, 9.298], [8.738, 3.546, 5.708], [5.43, 10.094, 10.708], [0.667, 8.96, 8.432], [4.905, 7.554, 15.296], [10.142, 0.034, 14.865], [3.701, 9.827, 18.87], [4.799, 4.955, 17.022], [2.055, 4.541, 23.186], [9.052, 4.535, 23.192], [0.303, 0.4, 22.895], [0.308, 7.124, 24.288], [7.493, 8.154, 20.61], [7.452, 9.052, 18.779], [7.306, 5.65, 22.908], [9.114, 10.399, 18.83], [7.306, 0.401, 22.901], [5.558, 5.981, 24.719], [0.288, 3.121, 22.704], [3.804, 1.872, 24.287], [9.337, 6.954, 20.232], [2.053, 0.732, 24.704], [2.031, 4.265, 21.052], [5.552, 3.169, 24.672], [1.783, 9.747, 20.944], [2.063, 8.424, 24.651], [3.822, 8.374, 22.699], [0.3, 1.873, 24.286], [7.123, 8.958, 14.771], [3.813, 7.126, 24.287], [10.322, 1.26, 19.868], [9.059, 8.422, 24.664], [7.014, 6.367, 19.853], [2.059, 5.985, 24.71], [2.047, 3.171, 24.654], [5.559, 9.786, 23.183], [0.426, 8.085, 20.638], [9.055, 0.726, 24.712], [3.808, 0.401, 22.893], [5.563, 8.423, 24.662], [5.492, 5.284, 19.135], [5.736, 0.066, 19.101], [5.558, 4.536, 23.195], [5.272, 4.493, 20.994], [3.865, 3.018, 20.703], [9.092, 8.907, 17.003], [3.597, 3.137, 16.886], [5.55, 0.726, 24.71], [6.942, 4.234, 15.584], [1.375, 6.86, 15.493], [7.302, 1.872, 24.294], [4.668, 7.156, 18.593], [9.054, 9.786, 23.185], [6.939, 6.867, 16.82], [9.061, 5.979, 24.716], [3.812, 3.122, 22.706], [7.512, 1.125, 18.613], [3.81, 5.648, 22.902], [7.233, 2.734, 17.113], [10.355, 0.646, 17.413], [3.611, 2.701, 14.975], [0.347, 4.358, 19.104], [9.046, 3.17, 24.67], [7.3, 3.119, 22.709], [2.057, 9.79, 23.179], [9.039, 3.662, 17.641], [0.305, 5.647, 22.902], [2.019, 5.395, 19.044], [2.145, 1.843, 20.625], [0.328, 3.049, 20.659], [9.067, 9.507, 20.89], [5.309, 2.174, 17.333], [9.987, 6.224, 17.565], [0.043, 4.277, 16.514], [4.916, 1.529, 20.103], [0.302, 8.372, 22.702], [7.311, 7.126, 24.294], [8.766, 5.166, 19.208], [7.312, 8.371, 22.704], [7.331, 3.68, 12.866], [0.357, 2.507, 15.679], [8.332, 1.542, 15.946], [1.818, 6.802, 20.418], [0.447, 9.11, 18.846], [4.638, 5.076, 14.226], [1.887, 0.346, 19.235], [2.006, 4.488, 17.055], [7.203, 8.56, 16.745], [2.13, 7.131, 17.88], [0.769, 9.442, 12.612], [4.986, 3.067, 12.055], [5.6, 9.501, 17.178], [9.728, 7.875, 14.605], [3.91, 3.649, 13.463], [6.987, 4.143, 18.67], [9.126, 4.191, 20.946], [8.062, 4.979, 13.923], [5.948, 9.517, 20.826], [6.831, 6.512, 13.975], [2.464, 1.667, 17.91], [2.398, 9.28, 16.478], [3.782, 8.258, 17.273], [5.722, 5.6, 15.604], [3.657, 4.16, 19.022], [9.355, 9.315, 13.402], [9.205, 7.934, 11.869], [0.318, 7.862, 16.556]]}, "structure_after_r2SCAN": {"cell_angstrom": [10.5, 10.5, 30.0], "elements": "O O O O O O Si Si Si O O O Si O Si Si Si Si O O O O O Si O O O Si O O Si O O O Si O O O Si O O Si O O O O O Si Si O Si O O O O O Si O O Si O Si O Si Si Si O O Si O O O O Hf Hf O Hf Hf O O Hf O O O Hf O O O O O O O Hf O Hf O O O O O Hf Hf O O O Hf Hf Hf O Hf O Hf O O O Hf O Hf O O O O O Hf O O O O O Hf O O Hf O Hf O O O Hf O O Hf Hf O O O O O O O U O Ti O O O O O Ti O O Ti O O O O U Ti O U O U", "tags": "1100110000001101000110000111010110110110110000010000101110000101010101111222211212222121212221212122212221121111211212122121111222121111111122121111111111111111111111111111", "positions_angstrom": [[0.884, 6.265, 11.712], [3.082, 5.324, 10.601], [2.245, 6.961, 6.068], [9.739, 0.756, 5.281], [1.33, 1.247, 11.283], [7.788, 10.319, 9.556], [4.377, 3.445, 6.849], [8.325, 4.834, 6.63], [2.793, 5.748, 6.996], [3.972, 4.904, 6.217], [1.731, 2.239, 8.92], [9.006, 8.667, 5.609], [5.907, 7.944, 14.109], [5.217, 8.563, 12.791], [6.05, 4.673, 8.858], [8.432, 0.948, 10.553], [5.438, 9.182, 6.686], [8.047, 7.608, 6.406], [8.058, 1.578, 7.052], [0.784, 3.83, 10.707], [3.991, 7.78, 10.59], [2.16, 9.079, 7.819], [0.265, 2.458, 6.858], [9.608, 6.411, 8.641], [4.755, 3.789, 8.41], [6.766, 4.0, 10.143], [3.082, 9.885, 11.634], [1.521, 10.136, 11.323], [3.973, 8.956, 6.01], [8.951, 5.658, 12.603], [6.451, 1.424, 6.93], [7.132, 1.729, 11.067], [2.247, 4.198, 12.806], [10.213, 9.863, 7.488], [9.784, 6.525, 11.6], [9.664, 1.824, 9.933], [1.187, 9.284, 5.411], [5.519, 6.056, 9.496], [9.943, 1.303, 15.971], [9.506, 5.06, 7.742], [9.313, 6.055, 10.139], [1.76, 4.911, 11.449], [5.422, 9.258, 8.329], [1.712, 4.614, 7.468], [3.032, 2.526, 6.736], [6.487, 8.022, 6.279], [5.645, 2.652, 6.218], [3.967, 6.408, 9.775], [9.346, 2.083, 6.192], [3.34, 6.514, 8.309], [2.411, 8.58, 6.283], [6.914, 4.845, 7.477], [9.324, 4.801, 14.973], [8.411, 7.38, 8.015], [0.825, 9.515, 9.965], [8.975, 0.281, 11.957], [0.725, 2.288, 10.211], [0.404, 7.352, 8.412], [8.251, 6.157, 5.693], [1.647, 2.975, 7.49], [6.047, 0.08, 6.126], [4.443, 9.06, 11.435], [5.942, 1.275, 8.463], [6.512, 3.151, 11.52], [10.173, 9.781, 5.868], [6.154, 10.364, 9.286], [8.738, 3.546, 5.708], [5.451, 10.085, 10.704], [0.667, 8.96, 8.432], [4.775, 7.59, 15.259], [10.147, 0.213, 14.758], [3.575, 9.807, 18.75], [4.663, 5.064, 17.023], [1.996, 4.572, 23.168], [8.994, 4.566, 23.174], [0.245, 0.431, 22.877], [0.25, 7.156, 24.27], [7.433, 8.159, 20.606], [7.372, 9.032, 18.758], [7.248, 5.681, 22.89], [9.013, 10.395, 18.779], [7.248, 0.432, 22.883], [5.499, 6.012, 24.701], [0.229, 3.152, 22.686], [3.746, 1.903, 24.269], [9.245, 6.95, 20.324], [1.995, 0.763, 24.686], [1.978, 4.268, 21.022], [5.493, 3.2, 24.654], [1.699, 9.782, 20.864], [2.005, 8.456, 24.633], [3.764, 8.405, 22.681], [0.241, 1.904, 24.268], [7.05, 8.93, 14.772], [3.755, 7.158, 24.269], [10.242, 1.279, 19.798], [9.0, 8.453, 24.646], [6.942, 6.39, 19.809], [2.001, 6.016, 24.692], [1.988, 3.202, 24.636], [5.5, 9.818, 23.165], [0.341, 8.087, 20.638], [8.996, 0.758, 24.694], [3.749, 0.432, 22.875], [5.505, 8.454, 24.644], [5.423, 5.288, 19.128], [5.647, 0.03, 19.087], [5.499, 4.567, 23.177], [5.203, 4.505, 20.978], [3.823, 2.998, 20.696], [8.987, 8.965, 16.94], [3.534, 3.149, 16.836], [5.491, 0.757, 24.692], [6.802, 4.219, 15.571], [0.907, 6.406, 15.671], [7.244, 1.904, 24.276], [4.555, 7.189, 18.701], [8.996, 9.817, 23.167], [6.8, 6.87, 16.81], [9.003, 6.01, 24.698], [3.754, 3.153, 22.688], [7.414, 1.107, 18.58], [3.752, 5.68, 22.884], [7.192, 2.767, 17.121], [10.386, 0.588, 17.379], [3.52, 2.645, 14.935], [0.27, 4.391, 19.108], [8.987, 3.201, 24.652], [7.242, 3.151, 22.691], [1.998, 9.822, 23.161], [8.96, 3.794, 17.599], [0.246, 5.678, 22.884], [1.99, 5.34, 19.088], [2.068, 1.862, 20.518], [0.254, 3.06, 20.646], [8.999, 9.536, 20.825], [5.258, 2.244, 17.262], [9.804, 6.336, 17.658], [0.003, 4.418, 16.484], [4.829, 1.498, 20.054], [0.244, 8.403, 22.684], [7.252, 7.158, 24.276], [8.671, 5.18, 19.236], [7.254, 8.402, 22.686], [7.356, 3.606, 12.819], [0.355, 2.601, 15.774], [8.347, 1.575, 16.006], [1.734, 6.83, 20.362], [0.341, 9.037, 18.788], [4.503, 5.059, 14.205], [1.764, 0.362, 19.146], [1.962, 4.461, 17.119], [7.125, 8.556, 16.721], [2.082, 7.064, 17.824], [0.796, 9.521, 12.627], [4.972, 3.064, 12.041], [5.495, 9.464, 17.16], [9.833, 8.014, 14.582], [3.84, 3.6, 13.436], [6.904, 4.123, 18.699], [9.056, 4.18, 20.943], [7.948, 4.953, 13.884], [5.862, 9.516, 20.804], [6.688, 6.494, 13.988], [2.451, 1.643, 17.855], [2.258, 9.051, 16.352], [3.736, 8.179, 17.253], [5.609, 5.583, 15.564], [3.631, 4.105, 19.009], [9.384, 9.421, 13.369], [9.273, 8.055, 11.833], [0.249, 7.844, 16.642]]}, "run_times": ["melt and quench of 2 cells with the learned potential PET-MAD, 64 runs (172 atoms): 2,239 to 7,518 s each on 4 vCPUs (AMD EPYC, Intel Xeon).", "r²SCAN relaxation, 127 runs (172 atoms): 419 to 7,161 s each on 16 vCPUs (AMD EPYC, Intel Xeon).", "HSE06 single point, 3 runs (172 atoms): 728 to 854 s each on 16 vCPUs (AMD EPYC)."]}